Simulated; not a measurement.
{"formula": "Sc6As2PTe3", "space_group": "C2/m", "property": "orbital make-up of the electronic states", "method": {"name": "r²SCAN, with Löwdin's projections of the states", "program": "our DFT code", "known_error": "In our tests on 61 crystals, our DFT code and VASP agreed within 0.05 eV on a centre and 1 point on a share nine times in ten, but another choice of orbitals often changes a share by 10 to 60% of itself, and typically moves a centre by 0.1 eV, or by 0.3 for an early metal's d and 0.7 for a metal's p."}, "notes": ["Our DFT code projects the states on free atoms' orbitals, made orthogonal by Löwdin's method, and our own script averages over energy, so counts and shares are approximate.", "A shell's centre is the mean energy of the middle 80% of its filled states, over all its element's atoms, and its marks are the means around their 10% and 90% points. Its count includes its share of the bonds, so a formally empty shell has one too.", "Energies are from the Fermi level, and states are counted down to −17 eV. A shell may have gaps between its marks, so its centre is a mean and needn't be a level. Weight in a distant band can pull a mark far out, and the centre too.", "Densities of states are of both spins, and are converged to about 5%, except beside narrow peaks and in dips. Those at the Fermi level are averaged over about 0.1 eV, so beside a steep edge they take in its tail.", "The rest of the states lies in shells that aren't named, such as most elements' outer s, or in no orbital, as between the atoms. Most metals' empty p shells aren't projected on, so their neighbours' counts and shares take in part of that weight.", "The d shell of Sc is wide enough to take in part of the neighbours' states, so its weight in the filled states and at the Fermi level can be too high.", "These states are calculated without spin–orbit coupling, which would split Te 5p."], "structure": {"cell": {"a": 17.571, "b": 3.954, "c": 8.079, "beta": 104.96}, "sites": [["Sc", "4i", 0.1534, 0, 0.0968], ["Sc", "4i", 0.1734, 0, 0.5621], ["Sc", "4i", 0.4939, 0, 0.7799], ["As", "4i", 0.3335, 0, 0.6681], ["P", "2a", 0, 0, 0], ["Te", "2c", 0, 0, 0.5], ["Te", "4i", 0.3318, 0, 0.1669]], "relaxed_in": "r²SCAN", "starting_structure": "a calculated one from the Alexandria database"}, "values": {"filled_shells": {"Sc 3d": {"electrons_per_atom": 1.9, "centre_eV": -2.91, "lower_mark_eV": null, "upper_mark_eV": -0.3}, "As 4s": {"electrons_per_atom": 1.6, "centre_eV": -11.52, "lower_mark_eV": -11.9, "upper_mark_eV": -10.8}, "As 4p": {"electrons_per_atom": 4.1, "centre_eV": -3.42, "lower_mark_eV": -5.1, "upper_mark_eV": -2.4}, "P 3p": {"electrons_per_atom": 4.1, "centre_eV": -3.6, "lower_mark_eV": -5.1, "upper_mark_eV": -2.7}, "Te 5s": {"electrons_per_atom": 1.7, "centre_eV": -12.31, "lower_mark_eV": -12.9, "upper_mark_eV": -11.2}, "Te 5p": {"electrons_per_atom": 4.7, "centre_eV": -3.93, "lower_mark_eV": -5.5, "upper_mark_eV": -2.3}}, "states_at_the_fermi_level_per_eV_per_atom": 0.42, "mean_states_per_eV_per_atom_in_ranges_from_the_fermi_level": {"−1.5 to 0 eV": 0.18, "−0.3 to 0 eV": 0.42, "0 to 0.3 eV": 0.44, "0 to 1.5 eV": 0.85}, "shares_at_the_fermi_level_percent": {"Sc 3d": 87, "Te 5p": 4, "As 4p": 2, "P 3p": 1, "the rest": 6}, "states_at_the_fermi_level_per_eV_per_atom_of_its_element": {"Sc 3d": 0.72, "As 4s": 0.004, "As 4p": 0.051, "P 3p": 0.034, "Te 5s": 0.003, "Te 5p": 0.071}}, "ground_state": {"method": "r²SCAN", "program": "our DFT code", "energy_above_hull_meV_per_atom": 37, "magnetic_order": "none"}, "notes_on_the_results": {"notes": ["Part of Sc 3d lies far down, among the s bands, which pull its lower mark down to −7.6 eV, so that isn't given as a value.", "Within 1.5 eV of the Fermi level the density of states, per eV and atom and averaged over about 0.1 eV, is highest (1.96) at the upper end of that range. Within 1.5 eV of the Fermi level it is lowest (0.038) at −1.20 eV."]}, "run_times": {"this_property": ["Our DFT code, r²SCAN single point with density of states (12 atoms, 405 k-points, 2,601-point k-mesh for the density of states): 84 s on 16 vCPUs (AMD EPYC)."]}}